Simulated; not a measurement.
{"formula": "LaSnSe", "space_group": "I4/mmm", "property": "Bader charges", "method": {"name": "r²SCAN+rVV10, with Bader's analysis of the density", "program": "our DFT code", "known_error": "In our tests on over 100 crystals, our DFT code's and VASP's mean charges of an element differed by 0.01 e in the median, and by about 0.3 e at most, in perchlorates, where our DFT code's match a calculation with all the electrons."}, "notes": ["A Bader charge is not an oxidation state: in a salt it's usually smaller, and in an alloy it also counts how the atoms share the space.", "Our own script averages the atoms' charges, and gives any maximum of the density on a bond between two like atoms of a non-metal or metalloid to those atoms.", "Electrons between the atoms, as in an electride, count as an atom's unless the density has a maximum there.", "The values leave out spin–orbit coupling."], "values": {"mean_charges_e": {"La": 1.71, "Sn": -0.44, "Se": -1.26}, "mean_basin_volumes_Å3": {"La": 22.3, "Sn": 30.9, "Se": 31.4}}, "structure": {"cell": {"a": 4.203, "c": 19.17}, "sites": [["La", "4e", 0, 0, 0.1521], ["Sn", "4c", 0, 0.5, 0], ["Se", "4e", 0, 0, 0.3129]], "relaxed_in": "r²SCAN+rVV10", "starting_structure": "a calculated one from the Alexandria database"}, "ground_state": {"method": "r²SCAN+rVV10", "program": "our DFT code", "energy_above_hull_meV_per_atom": 25, "magnetic_order": "none"}, "run_times": {"this_property": ["Our DFT code, r²SCAN+rVV10 single point with Bader charges (6 atoms, 576 k-points): 29 s on 4 vCPUs (Intel Xeon)."]}}